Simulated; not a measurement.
{"film": "silicon-rich hydrogenated amorphous silicon nitride (SiN:H) with 13% H", "guest": "Be", "charge": "0", "method": "Plane-wave PAW DFT in our DFT code, at Γ, in fixed periodic cells with one added atom of the guest. Many starts were proposed by a learned potential, and r²SCAN found every structure here, with a cutoff of 330 eV, coarse grids and a held total spin. Energies are single points at those structures, with a free spin and the program's search for lower electronic states, in r²SCAN, r²SCAN+rVV10 and PBEsol at 570 eV, and in HSE06 and DD-PBE0 at 510 eV. (The cutoffs are smooth, and the program's warnings quote their upper ends, 10% higher.) Another method may prefer another site, spin or path than r²SCAN's. DD-PBE0 is PBE0 with 1/ε∞ of exact exchange, here 0.25. A full shell with a wide gap was tested for a magnetic state only in r²SCAN. There is no spin–orbit coupling, and no thermal or zero-point term. A cell's highest filled and lowest empty Kohn–Sham levels are given where they lie at the guest, shifted for its images, which can put them outside the gap.", "cells": "The film is modelled by 5 periodic cells, with no surface, which were chosen from 12 for a low energy and a wide gap. Each was built from chosen groups, with no dangling bond, by Wooten, Winer and Weaire's bond switching on our own rough springs, at a chosen 2.6 g/cm³, so its chemistry is assumed, and a deposited film has more defects. The learned potential PET-MAD-S 1.6 then relaxed each, with or without a brief anneal, and kept whichever of 50 or more local disturbances lowered it, and r²SCAN+rVV10 relaxed it to zero stress. This record uses 2 of them.", "check_against_measurements": "This film and charge haven't been checked. In the method's main check, which it missed, singly charged ions' barriers in SiO₂ and As₂Se₃ were about a quarter too low. Six looser comparisons were from 56% too low to 31% too high, and four disputed or doubtful measurements were missed by factors of 2 to 9.", "known_errors": "Cells' barriers scatter by a median 21% of their mean. A missed chain leaves a barrier too high, and a missed site too low. Searched twice as hard from another seed, 11 barriers under 2.8 eV moved by a mean of 7% (37% at worst). Higher ones are usually too high: 11 moved by a mean of 12% (39% at worst), mostly downwards. The RPA, at r²SCAN's structures, differed from 113 full shells' barriers by a mean of 4%, and VASP's r²SCAN from 14 barriers by 1%. In cells four times as large, 9 barriers at charge +1 moved by a mean of 1.4%, and 3 other saddles weren't found again. Real films have rarer and deeper traps, and other defects, than a few small cells do.", "film_alone": {"atoms_in_a_cell": {"Si": 52, "N": 56, "H": 16}, "density_g_per_cm3": 2.63, "r²SCAN_permittivity_at_Γ_as_a_median_of_three_cells": {"static": 7.06, "optical": 4.07}, "gap_at_Γ_eV": {"r²SCAN": 2.62, "r²SCAN+rVV10": 2.59, "PBEsol": 2.21, "HSE06": 3.29, "DD-PBE0": 4.03}, "flaws_summed_over_these_cells": {"Si with 3 bonds": 2}}, "definitions": "A cell's barrier is the highest top on the lowest chain of hops found that takes the guest from its lowest site to a site at least 10 Å away, and counts from the lowest site. The search, in r²SCAN, pulled the guest from the low sites in many directions, ran elastic bands between some of them, converged the saddles that mattered, and relaxed to both sides of each. The other methods were run only at the first site and r²SCAN's one or two highest tops, so they can miss their own highest. It's that atom's own barrier, with no field and no other defect. The charge is the whole cell's, and the barrier has no correction for its images. The film's strain energy is that of its atoms as they stand, with the guest taken away, over the untouched film. Its lasting change compares the last site with the first, each emptied and relaxed. Two of the film's atoms count as bonded up to 0.33 Å over their covalent radii's sum, unless both are Si, Ge, B or P and they share two or more N, O or C neighbours. A bond is listed as broken or made only if their distance also changes by over 0.5 Å, and a metal's contacts with metals, Si or Ge aren't listed.", "this_charge's_mean_energy_over_the_stablest_at_mid-gap_eV": {"r²SCAN": 0.0, "HSE06": 0.0}, "mean_barrier_eV": {"r²SCAN": 3.15, "r²SCAN+rVV10": 3.12, "PBEsol": 2.95, "HSE06": 3.17, "DD-PBE0": 3.18}, "methods_spread_percent_of_r²SCAN's": 7, "methods_agree_on_the_cells'_order": true, "rates": {"about": "log₁₀ of the rate a second of such a move, from each method's mean barrier, with an assumed prefactor of 10¹³ a second, no field, and the film and the charge unchanged. An error of 0.2 eV is 1.5 powers of ten at 400 °C.", "100 °C": {"r²SCAN": -29.5, "r²SCAN+rVV10": -29.1, "PBEsol": -26.8, "HSE06": -29.8, "DD-PBE0": -29.9, "r²SCAN's_slowest_and_fastest_cells": [-33.1, -25.9]}, "400 °C": {"r²SCAN": -10.6, "r²SCAN+rVV10": -10.4, "PBEsol": -9.1, "HSE06": -10.7, "DD-PBE0": -10.8, "r²SCAN's_slowest_and_fastest_cells": [-12.6, -8.5]}}, "by_cell": {"cell 1": {"search": "7 paths that a learned potential proposed, 434 pulls (56 of them drawing together atoms of the film that had lost a bond) and 16 bands met 269 sites and 49 converged saddles, in 21,575 force calls, of which the last 7,635 gained little or nothing.", "barrier_eV": {"r²SCAN": 2.88, "r²SCAN+rVV10": 2.87, "PBEsol": 2.75, "HSE06": 2.87, "DD-PBE0": 2.88}, "r²SCAN": {"lowest_site": {"film's_bonds_changed": {"broken": {"N–H": 1}}, "neighbours_Å": "H 1.35, N 1.60, N 1.73", "cell's_moment_μB": 0, "film's_strain_energy_eV": 4.65, "atoms_within_3.6_Å_of_the_guest_xyz": "H -0.92 0.81 0.57; N 0.06 -0.82 -1.38; N 1.63 -0.29 0.49; Si 1.78 -0.88 -1.26; H -1.66 -1.57 0.71; H -1.16 1.22 2.17; Si -1.37 -0.69 -2.29; Si 1.62 -1.55 1.70; Si 2.08 1.22 1.49; H 1.19 1.06 2.64; N 0.36 -1.25 2.83; H -1.65 0.68 -2.73; N 1.56 2.74 0.88; N -2.84 -1.27 -1.54; Si -2.84 -2.04 -0.05; N 0.03 2.57 -2.38; H -0.90 2.24 -2.62"}, "highest_top": {"distance_from_the_lowest_site_Å": 6.3, "film's_bonds_changed_since_then": {"broken": {"Si–H": 1}, "made": {"Si–H": 1}}, "neighbours_Å": "H 1.32, N 1.67", "cell's_moment_μB": 0, "film's_strain_energy_eV": 5.05, "atoms_within_3.6_Å_of_the_guest_xyz": "H 0.66 1.05 -0.43; N -0.82 -1.45 -0.08; N 1.66 -1.42 1.03; Si -0.30 -1.70 -1.83; Si 0.20 -2.32 1.20; N -2.48 0.45 -0.74; H 0.29 2.65 0.62; N 1.39 -1.49 -1.83; Si -2.62 -1.05 0.18; Si 2.55 -1.51 -0.52; N -0.87 -0.43 -2.86; H -2.98 1.29 -0.49; N 2.31 1.20 2.04; N -0.63 -1.98 2.64; Si 2.37 -0.56 2.47; Si -2.47 0.04 -2.47"}, "hops": [{"top_eV": 2.16, "neighbours_at_the_top_Å": "H 1.33, N 1.62, H 1.82", "next_site_eV": 0.59, "neighbours_there_Å": "N 1.57, H 1.62, N 1.65, H 1.83", "guest_moves_Å": 2.0, "film's_largest_move_Å": 2.7, "lesser_sites_passed": 1}, {"top_eV": 2.01, "neighbours_at_the_top_Å": "H 1.43, H 1.45, N 1.62, N 1.66", "next_site_eV": 0.11, "neighbours_there_Å": "H 1.35, N 1.60, N 1.72", "guest_moves_Å": 2.0, "film's_largest_move_Å": 2.7, "lesser_sites_passed": 1}, {"top_eV": 1.33, "neighbours_at_the_top_Å": "H 1.47, H 1.54, N 1.63, N 1.93", "next_site_eV": 0.64, "neighbours_there_Å": "H 1.41, N 1.58, H 1.68, N 1.77", "guest_moves_Å": 0.8, "film's_largest_move_Å": 1.8}, {"top_eV": 2.16, "neighbours_at_the_top_Å": "H 1.33, N 1.72", "next_site_eV": 1.61, "neighbours_there_Å": "H 1.34, N 1.77, N 1.78, N 2.25", "guest_moves_Å": 4.7, "film's_largest_move_Å": 2.4, "lesser_sites_passed": 3}, {"top_eV": 2.88, "neighbours_at_the_top_Å": "H 1.32, N 1.67", "next_site_eV": 1.64, "neighbours_there_Å": "H 1.35, H 1.64, N 1.75, N 1.84", "guest_moves_Å": 5.7, "film's_largest_move_Å": 4.8, "lesser_sites_passed": 5}, {"top_eV": 2.5, "neighbours_at_the_top_Å": "H 1.37, H 1.44, N 1.92, N 1.94", "next_site_eV": 2.16, "neighbours_there_Å": "H 1.41, H 1.50, N 1.81, N 1.99", "guest_moves_Å": 2.3, "film's_largest_move_Å": 2.4, "lesser_sites_passed": 1}], "film's_bonds_changed_at_the_end": {"broken": {"Si–H": 1}, "made": {"Si–H": 2}}, "lasting_change_in_the_film_eV": 2.17}}, "cell 2": {"search": "8 paths that a learned potential proposed, 239 pulls (40 of them drawing together atoms of the film that had lost a bond) and 18 bands met 151 sites and 35 converged saddles, in 11,767 force calls, of which the last 7,295 gained little or nothing.", "barrier_eV": {"r²SCAN": 3.41, "r²SCAN+rVV10": 3.37, "PBEsol": 3.14, "HSE06": 3.46, "DD-PBE0": 3.48}, "r²SCAN": {"lowest_site": {"film's_bonds_changed": {"broken": {"N–H": 1}}, "neighbours_Å": "H 1.45, N 1.65, N 1.84, N 2.09", "cell's_moment_μB": 0, "film's_strain_energy_eV": 5.25, "atoms_within_3.6_Å_of_the_guest_xyz": "H -0.02 -1.02 1.02; N 1.28 1.02 -0.20; N -1.43 0.85 0.79; N -0.62 -0.91 -1.78; Si -2.04 -0.78 1.37; Si 1.57 1.95 1.18; Si -0.66 1.93 2.00; Si 1.74 1.69 -1.66; Si -2.55 1.59 -0.43; Si 0.04 -2.54 -1.87; N 1.50 0.43 -2.80; Si -0.06 0.01 -3.23; Si -2.37 -1.06 -2.07; N -0.35 -3.30 -0.38; N -3.19 0.12 -1.18; Si -1.97 -2.79 0.09; H 3.08 0.28 1.70; N 2.57 1.00 2.21"}, "highest_top": {"distance_from_the_lowest_site_Å": 5.1, "film's_bonds_changed_since_then": {"broken": {"Si–N": 1, "Si–H": 1}, "made": {"N–H": 1}}, "neighbours_Å": "H 1.33, N 1.61", "cell's_moment_μB": 0, "film's_strain_energy_eV": 5.61, "atoms_within_3.6_Å_of_the_guest_xyz": "H -1.24 -0.17 -0.45; N 1.28 -0.26 0.95; H 0.34 0.90 -1.99; Si 0.68 -1.88 1.61; Si 2.50 -0.47 -0.42; H 2.32 0.89 -0.91; N 1.87 -1.62 -1.40; H -0.63 -2.42 -1.35; N -1.67 1.88 1.54; H -2.37 1.63 0.85; Si 2.12 0.78 2.26; H -0.22 3.20 -0.78; H -3.25 -0.86 0.32; Si 0.91 0.67 -3.35; Si -1.42 -1.10 3.07"}, "hops": [{"top_eV": 2.85, "neighbours_at_the_top_Å": "H 1.45, H 1.46, N 1.68, N 1.68", "next_site_eV": 0.15, "neighbours_there_Å": "H 1.44, N 1.67, N 1.90, N 1.94", "guest_moves_Å": 3.2, "film's_largest_move_Å": 2.0, "lesser_sites_passed": 4}, {"top_eV": 3.41, "neighbours_at_the_top_Å": "H 1.33, N 1.61", "next_site_eV": 0.24, "neighbours_there_Å": "H 1.37, N 1.61, N 1.74", "guest_moves_Å": 6.2, "film's_largest_move_Å": 2.0, "lesser_sites_passed": 7}, {"top_eV": 2.81, "neighbours_at_the_top_Å": "N 1.62, N 1.65, N 1.73, Si 2.10", "next_site_eV": 1.56, "neighbours_there_Å": "N 1.59, N 1.63, Si 2.08, N 2.26", "guest_moves_Å": 3.4, "film's_largest_move_Å": 2.0, "lesser_sites_passed": 2}, {"top_eV": 2.86, "neighbours_at_the_top_Å": "N 1.59, N 1.59, N 1.63", "next_site_eV": 1.03, "neighbours_there_Å": "N 1.57, N 1.73, Si 2.16", "guest_moves_Å": 2.3, "film's_largest_move_Å": 3.3, "lesser_sites_passed": 4}, {"top_eV": 2.76, "neighbours_at_the_top_Å": "N 1.58, N 1.69, Si 2.15", "next_site_eV": 1.49, "neighbours_there_Å": "N 1.66, N 1.66, N 1.79, Si 2.32", "guest_moves_Å": 0.7, "film's_largest_move_Å": 2.3}, {"top_eV": 2.73, "neighbours_at_the_top_Å": "H 1.52, N 1.54, Si 1.96", "next_site_eV": 2.15, "neighbours_there_Å": "H 1.49, H 1.57, N 1.58, Si 2.02", "guest_moves_Å": 2.2, "film's_largest_move_Å": 1.2, "lesser_sites_passed": 1}], "film's_bonds_changed_at_the_end": {"broken": {"Si–N": 1, "Si–H": 1}, "made": {"Si–H": 1, "N–H": 1}}, "lasting_change_in_the_film_eV": -1.43}}}, "doubts": ["Some of these results are doubtful; see the notes after them."], "notes_on_the_results": {"doubts": ["In cell 1 the guest leaves the film damaged, so a lower way probably exists, which may be a collective one."]}, "run_times": ["further relaxations at one charge, in r²SCAN at the searches' cutoff, in our DFT code, 2 runs (125 atoms): 75 to 87 s each on one H100.", "a stretch of the search for hops, in r²SCAN at the searches' cutoff, in our DFT code, 4 runs (125 atoms): 468 to 1,680 s each on one H100.", "searches for saddles and their ends with a learned potential, and not DFT, 4 runs (125 atoms): 476 to 533 s each on one shared H100.", "saddles from proposed paths, in r²SCAN at the searches' cutoff, in our DFT code, 2 runs (125 atoms): 125 to 176 s each on one H100.", "bands that could complete a lower chain, in r²SCAN at the searches' cutoff, in our DFT code, 2 runs (125 atoms): 30 to 32 s each on one H100.", "single points in r²SCAN, with the search for lower states, in our DFT code, 8 runs (124 to 125 atoms): 85 to 519 s each on 8 vCPUs (AMD EPYC 9755).", "single points in r²SCAN, then r²SCAN+rVV10, then PBEsol, with the search for lower states, in our DFT code, 4 runs (125 atoms): 72 to 253 s each on 8 vCPUs (AMD EPYC 9755).", "single points in HSE06, then DD-PBE0, with the search for lower states, in our DFT code, 4 runs (125 atoms): 13 to 28 s each on one H100.", "relaxations of the film with the guest taken out, in r²SCAN at the searches' cutoff, in our DFT code, 2 runs (124 atoms): 341 to 476 s each on 4 vCPUs (AMD EPYC 9755)."]}